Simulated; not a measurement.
{"formula": "Ti6Pt7Al16", "space_group": "Fm-3m", "property": "surface energy and work function", "of": {"face": "(1 0 0)", "termination": "half a plane of Pt, with Ti at 0.94 Å beneath it as cut"}, "method": {"name": "r²SCAN on a slab", "program": "dft", "known_error": "In our r²SCAN tests, work functions were 0.2 eV too low on average and up to 0.7 (37 faces of 16 crystals), and five elements' mean surface energies within 21% of measurement; compounds' are untested."}, "notes": ["The surface stress is rough: in our test on one face of a metal, it went from 0.8 to 1.9 N/m with the mesh and the thickness.", "The cut leaves half of one plane on each side, and a face that ends in a whole plane can have very different values.", "The cut breaks 21.6 Al–Al (2.75 to 3.06 Å), 21.6 Pt–Al (2.48 to 2.67 Å), 10.8 Ti–Al (3.25 Å) and 10.8 Ti–Pt (3.18 Å) bonds per nm², for the two new faces together.", "The slab is bare and stoichiometric. A learned potential (PET-OMat) chose its cut and starting positions, from which r²SCAN relaxed it. A reconstruction may have been missed, and no other thickness was tried.", "The values leave out spin–orbit coupling."], "values": {"surface_energy_J_per_m2": 1.92, "work_function_eV": 4.63, "tensile_surface_stress_averaged_over_directions_N_per_m": 1.7, "outer_atoms_move_out_from_slab_middle_A": {"Pt": -0.44}}, "structure": {"cell": {"a": 12.159}, "sites": [["Ti", "24e", 0.3269, 0, 0], ["Pt", "4a", 0, 0, 0], ["Pt", "24d", 0, 0.25, 0.25], ["Al", "32f", 0.1201, 0.1201, 0.1201], ["Al", "32f", 0.3389, 0.3389, 0.3389]], "relaxed_in": "r²SCAN", "starting_structure": "a calculated one from the Materials Project", "slab": {"atoms": 58, "thickness_A": 12.2, "surface_cell": {"a": 8.6, "b": 8.6, "gamma": 90.0}}}, "ground_state": {"method": "r²SCAN", "program": "dft", "energy_above_hull_meV_per_atom": 0, "magnetic_order": "none"}, "notes_on_the_results": {"notes": ["Another cut of this face gives 1.98 J/m², as the mean of its two sides."]}, "run_times": {"this_property": ["The learned potential PET-OMat, first guess at the structure, which DFT may not use (29 atoms): 11 s on 4 vCPUs (AMD EPYC).", "The learned potential PET-OMat, screening and relaxations of candidate slabs, 4 runs: from 76 s (at most 112 atoms, 1 face) to 3.5 min (at most 200 atoms, 3 faces) on 16 vCPUs (AMD EPYC), summing to 8.6 min.", "r²SCAN relaxation in a fixed cell, 5 runs (cell with vacuum): from 38 s (58 atoms, 25 k-points, 6 steps) to 2.7 min (87 atoms, 15 k-points, 8 steps) on 16 vCPUs (AMD EPYC), summing to 6.7 min.", "r²SCAN single point, 8 runs: from 44 s (58 atoms, 49 k-points, cell with vacuum) to 2.6 min (87 atoms, 35 k-points, cell with vacuum) on 16 vCPUs (AMD EPYC), summing to 9.9 min.", "Together these used 6.7 vCPU-hours.", "These runs were for 5 cuts of its faces together."]}}